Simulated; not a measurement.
{"property": "binding of a point defect to a dislocation", "host": "ZnS", "host_structure": "zinc-blende", "dislocation": "30° Shockley partial", "burgers_vector": "1/6⟨112⟩, 2.20 Å long", "line": "⟨110⟩", "glide_plane": "{111}", "core": "Zn core", "form": "glide set, unreconstructed", "defect": "Ag in place of Zn", "series": ["Substitutes for Zn, and its vacancy, at the 30° Shockley partial (Zn core) in ZnS, by defect", "Ag in place of Zn at the dislocations of ZnS, by dislocation"], "definition": "The defect's energy in the perfect crystal less that at its best place found at the core, each over the same cell without it, so that a positive value means attraction. The defect is defined by the atoms added and removed, and may take any shape. The main value has the Fermi level at the middle of each method's own gap, and on each side the charge that HSE06 makes stable there, among those found. The cores' own bands keep their filling.", "cell": "A periodic cell of 576 atoms, 15.2 Å long along the line, has two straight dislocations of opposite sign, joined by a ribbon of intrinsic stacking fault. Each lies 18 Å from the nearest other, and the cell was strained to cancel its mean stress, except along the line. The two cores are chemically unlike, and can carry opposite charges, which shifts each one's electrostatic potential. One dislocation takes the defect.", "method": "Plane-wave PAW DFT in our DFT code, at 0 K, with no vibrations or spin–orbit coupling. Every run has a cutoff of 330 eV (the middle of its fade, and below the program's default for many elements) and Gaussian smearing of 0.01 eV. r²SCAN relaxed the structures, at its own lattice. The values in HSE06 and a dielectric-dependent r²SCAN hybrid (18.4% exact exchange, which is 1/ε∞ in r²SCAN) are single points on those. Each supercell's energy follows our DFT code's search for lower electronic states, magnetic ones included. The reference is a perfect supercell of 576 atoms with the same length along the line. Forces are under 0.02 eV/Å, at the k-point (¼, ¼, ¼). Charged cells have Kumagai and Oba's correction, with r²SCAN's static permittivity (a mean of 8.5), and the two cells are aligned by the potential at the atoms farthest from the cores. A charge counts only where our own test finds its carriers bound to the defect, and not spread through the cell or along a core. A carrier that only a hybrid's own relaxation would trap is missed.", "search": "At the core the learned potential PET-MAD made 56 relaxations, from unlike sites and from random leaps. At each charge of the main search another learned potential relaxed 36 starts. DFT relaxed 10 structures: the lowest of those and some sites picked for their strain or bonding, and at other charges its own lowest. The perfect crystal was searched likewise, with 8 in DFT.", "known_errors": "This kind of calculation missed its small check against measurements. In Si, r²SCAN binds neutral O 44% and neutral B 90% more strongly than measured, and neutral Au 53% more weakly, though measurements average over sites. A weaker check of sites, mostly against images of nitride alloys, passed with 9 of 10: in eight cases in GaN, AlN and diamond (four from one experiment) r²SCAN puts the solute on the observed side of the core, as its size alone would, and in GaN it picks the dislocation that gathers more Al, but not the one that gathers more Mg. Binding energies in other hosts, and the charge levels, are unchecked. In 15 repeats, a cell with 1.8 times the atoms changed r²SCAN's binding by 0.025 eV (3%) on average, and by up to 0.08 eV (20%) for a charged dopant in GaAs. In 5, a longer line changed it by 0.016 eV (1%) on average. In 29 random cases, two searches from different seeds, one twice as wide and neither with exchanges of atoms, gave main values within 0.05 eV in 25. For a vacancy and an interstitial in SiC they differed by 0.6 and 0.7 eV (19 and 66%). In 6 cases the energy at some charge differed by over 0.1 eV, so the other charges and the levels are less sure. On 67 bindings in 14 semiconductors, r²SCAN in VASP differed by 0.024 eV (2%) on average, and at most by 0.18 eV (43%), for Cu in InP. That leaves out five in which VASP ended in another spin state, and those in which it gave no value. In 58 tests of r²SCAN, PBEsol and RPBE on small cells, these settings gave forces within 0.5% of those at 600 eV with the default cores.", "doubts": ["A charged defect's binding here includes the electrostatic potential of a charged line, which depends on the distance to the other core, and in a real crystal on its screening."], "charge": {"at_the_core": -1, "in_the_perfect_crystal": -1}, "binding_energy_eV": {"r²SCAN": 1.08, "HSE06": 1.14, "dielectric-dependent r²SCAN hybrid": 1.14}, "agreement": "All find attraction. They span 0.06 eV, or 5% of their mean size.", "by_charge": {"+3": {"r²SCAN at the core": "not calculated", "r²SCAN in the perfect crystal": "leaves holes in a band"}, "+2": {"r²SCAN at the core": "not calculated", "r²SCAN in the perfect crystal": "leaves holes in a band"}, "+1": {"r²SCAN at the core": "changes the other dislocation's bonds, probably by passing carriers to it", "r²SCAN in the perfect crystal": "4 S at 2.47 Å, 2.0 μB"}, "0": {"r²SCAN at the core": "leaves holes in a band", "r²SCAN in the perfect crystal": "4 S at 2.47–2.48 Å, 1.0 μB"}, "−1": {"r²SCAN at the core": "3 S at 2.40–2.44 Å, 0.0 μB", "r²SCAN in the perfect crystal": "4 S at 2.49–2.50 Å, 0.0 μB", "binding_eV": {"r²SCAN": 1.08, "HSE06": 1.14}}}, "charge_levels": {"about": "Transitions between the charges that count, in eV above the perfect crystal's valence edge, so with no shallow, hydrogen-like ones. HSE06 has only the charges that r²SCAN makes stable, or nearly so, in or near its gap, at the core or in the crystal. The core's are given only within the window in which the clean core stays neutral, as judged by the clean array's bands and by opening or forming a bond to trap two carriers, with like trials of one.", "r²SCAN": {"crystal's_gap": 2.71, "in_the_perfect_crystal": {"0/−1": 0.4}, "window": [0.99, 1.88], "at_the_core": "none found", "binding_eV_with_the_Fermi_level_at_the_window's_ends": [1.08, 1.08]}, "HSE06": {"crystal's_gap": 3.38, "in_the_perfect_crystal": {"0/−1": 0.59}, "window": [1.05, 2.42], "at_the_core": "none found", "binding_eV_with_the_Fermi_level_at_the_window's_ends": [1.14, 1.14]}}, "by_place": {"about": "r²SCAN's binding at each unlike place that it relaxed, with the charge −1 there and in the perfect crystal.", "columns": ["x from the core's middle (Å)", "y", "the clean site's volume (% over the crystal's)", "nearest atoms", "binding (eV)"], "rows": [[0.1, 0.1, 14.1, "3 S at 2.40–2.44 Å", 1.08], [2.9, -0.1, -0.9, "4 S + 1 Zn at 2.52–2.97 Å", 0.81], [-2.7, -0.1, -0.9, "4 S + 1 Zn at 2.52–2.91 Å", 0.79], [2.4, 3.1, -2.2, "4 S at 2.45–2.55 Å", 0.33], [-9.3, -9.4, 0.0, "4 S at 2.49–2.50 Å", 0.01, "between the dislocations"]]}, "structures_in_r²SCAN": {"about": "Of the main states. Atoms are given in Å from the guest, with z along the line, and at the core y normal to {111}. The crystal's nearest neighbours are 2.33 Å apart. A Löwdin charge depends on its basis, and suits only a comparison of the two places.", "clean_core": {"period_ang": 3.81, "in_7.62_ang_of_line": {"rings_of_3_4_5_or_7_atoms": {}, "atoms_without_their_four_usual_neighbours": {"Zn bonded to 3 S": 2}}, "shortest_and_longest_bonds_ang": {"Zn–S": [2.24, 2.41]}, "least_and_greatest_bond_angle_deg": [95, 126]}, "at_the_core": {"ang_from_the_core's_middle": 0.1, "side": "level with its middle", "clean_site's_Voronoi_volume_percent_over_the_crystal's": 14.1, "clean_site's_neighbours": {"S": 3}, "electron's_potential_energy_at_the_clean_site_over_the_far_atoms'_eV": -1.12, "nearest_atoms": "3 S at 2.40–2.44 Å", "ang_off_its_site": 0.08, "host_atoms_that_moved_over_0.3_bonds": 0, "Lowdin_charge_e": 0.54, "moment_added_to_the_cell_muB": 0.0, "charge_correction_eV": 0.09, "atoms": ["Ag 0.00 0.00 0.00", "S 2.08 -1.05 -0.57", "S -2.11 -1.01 0.55", "S -0.04 2.43 0.03", "Zn 3.06 -0.16 1.36", "Zn -3.12 -0.14 -1.37", "Zn -0.05 0.06 3.69", "Zn -0.01 0.07 -3.72", "Zn 2.15 3.06 -0.21", "Zn -1.16 3.10 -1.83", "Zn -1.76 -3.30 0.76", "Zn -1.16 3.10 1.91", "Zn 1.75 -3.33 -0.79", "S 1.90 -0.96 3.28", "Zn 3.12 -0.15 -2.40", "S -1.97 -0.94 -3.29", "Zn -3.18 -0.14 2.37", "S -0.52 -4.00 -1.09", "S 3.20 2.16 1.66"]}, "in_the_perfect_crystal": {"nearest_atoms": "4 S at 2.49–2.50 Å", "ang_off_its_site": 0.01, "host_atoms_that_moved_over_0.3_bonds": 0, "Lowdin_charge_e": 0.61, "moment_added_to_the_cell_muB": 0.0, "charge_correction_eV": 0.1, "atoms": ["Ag 0.00 0.00 0.00", "S 0.01 2.49 0.00", "S -2.35 -0.84 0.00", "S 1.19 -0.84 -2.03", "S 1.18 -0.84 2.03", "Zn 0.03 -0.02 -3.81", "Zn -1.09 3.13 -1.89", "Zn 0.03 -0.02 3.82", "Zn -3.31 -0.02 -1.89", "Zn -1.09 3.13 1.90", "Zn 2.20 3.12 0.00", "Zn -3.31 -0.02 1.90", "Zn -2.22 -3.12 0.00", "Zn 3.31 -0.02 -1.92", "Zn 3.31 -0.02 1.93", "Zn 1.12 -3.12 -1.92", "Zn 1.12 -3.12 1.93"]}}, "run_times": ["r²SCAN relaxation of the host alone in the dipole's cell, with a search for lower electronic states, in our DFT code (576 atoms): 43 s on one H100.", "a search of a defect's sites and shapes, with the learned potential PET-MAD, 2 runs (576 atoms): 231 to 264 s each on 16 vCPUs (AMD EPYC 9755).", "r²SCAN relaxation of the defect in the dipole's cell, with a search for lower electronic states, in our DFT code, 10 runs (576 atoms): 48 to 384 s each on one H100.", "relaxations with a learned potential, and not DFT, 8 runs (576 atoms): 4 to 8 s each on one shared H100.", "HSE06 single point of the defect in the dipole's cell, with a search for lower electronic states, in our DFT code (576 atoms): 98 s on one H100.", "HSE06 single point of the host alone in the dipole's cell, with a search for lower electronic states, in our DFT code (576 atoms): 93 s on one H100.", "r²SCAN relaxation of carriers that the clean core traps, in the dipole's cell, with a search for lower electronic states, in our DFT code, 6 runs (576 atoms): 62 to 359 s each on one H100.", "HSE06 single point of carriers that the clean core traps, in the dipole's cell, with a search for lower electronic states, in our DFT code, 3 runs (576 atoms): 88 to 90 s each on one H100.", "r²SCAN relaxation of the host after the guest has left, in the dipole's cell, with a search for lower electronic states, in our DFT code, 2 runs (576 atoms): 47 to 63 s each on one H100.", "dielectric-dependent r²SCAN hybrid single point of the defect in the dipole's cell, with a search for lower electronic states, in our DFT code (576 atoms): 132 s on one H100.", "dielectric-dependent r²SCAN hybrid single point of the host alone in the dipole's cell, with a search for lower electronic states, in our DFT code (576 atoms): 127 s on one H100.", "r²SCAN relaxation of the host alone in the perfect supercell, with a search for lower electronic states, in our DFT code (576 atoms): 36 s on one H100.", "r²SCAN relaxation of the defect in the perfect supercell, with a search for lower electronic states, in our DFT code, 8 runs (576 atoms): 49 to 384 s each on one H100.", "HSE06 single point of the defect in the perfect supercell, with a search for lower electronic states, in our DFT code, 3 runs (576 atoms): 98 to 203 s each on one H100.", "HSE06 single point of the host alone in the perfect supercell, with a search for lower electronic states, in our DFT code (576 atoms): 92 s on one H100.", "dielectric-dependent r²SCAN hybrid single point of the defect in the perfect supercell, with a search for lower electronic states, in our DFT code (576 atoms): 131 s on one H100.", "dielectric-dependent r²SCAN hybrid single point of the host alone in the perfect supercell, with a search for lower electronic states, in our DFT code (576 atoms): 130 s on one H100."]}